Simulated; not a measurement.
{"formula": "Ni2Pd6Cu3", "space_group": "P-1", "property": "plasma frequency and Fermi velocity", "method": {"name": "r²SCAN", "program": "The DFT code and BoltzTraP2 26.3.1", "known_error": "In our tests on 28 metals, its plasma frequencies missed the measured ones by 13% in the median and were mostly too high, most of all in the magnets Fe and FeSn, at 1.7 and 2.6 times the measured."}, "notes": ["BoltzTraP2 interpolated the bands from 5854 irreducible k-points. The sums over the Fermi surface are at 300 K, without spin–orbit coupling. The plasma frequency is Drude's, unscreened. All electrons are taken to have one mean free path λ, which isn't calculated. Correlations that make electrons heavier are left out.", "These are the figures of the magnetic order that is given, and can change much with that order.", "The remaining notes are on the crystal's structure and ground state.", "r²SCAN can give a metal moments that are too large, or that the real one lacks, and can choose the wrong order."], "structure": {"cell": {"a": 4.616, "b": 5.972, "c": 6.018, "alpha": 107.58, "beta": 105.37, "gamma": 98.66}, "sites": [["Ni", "2i", 0.4546, 0.0912, 0.8189], ["Pd", "2i", 0.1064, 0.8321, 0.3654], ["Pd", "2i", 0.1889, 0.6533, 0.7326], ["Pd", "2i", 0.2787, 0.4541, 0.0965], ["Cu", "1a", 0, 0, 0], ["Cu", "2i", 0.3618, 0.2761, 0.454]], "relaxed_in": "r²SCAN", "starting_structure": "a calculated one from the Alexandria database"}, "values": {"plasma_frequency_eV": 4.5, "rms_fermi_velocity_1e5_m_per_s": 4.25, "resistivity_times_mean_free_path_1e-16_ohm_m2": 13.2, "lowest_plasma_frequency_eV": 4.07, "highest_plasma_frequency_eV": 4.93, "resistivity_times_mean_free_path_along_best_axis_1e-16_ohm_m2": 11.3, "resistivity_times_mean_free_path_along_worst_axis_1e-16_ohm_m2": 16.2, "spin_polarisation_of_current_percent": 49}, "ground_state": {"method": "r²SCAN", "program": "dft", "energy_above_hull_meV_per_atom": 43, "magnetic_order": "ferromagnetic"}, "notes_on_the_results": {"notes": ["The plasma frequency is 4.93 eV at 17° from c, 4.46 at 13° from the normal to the bc plane and 4.07 at 23° from [011], with a root mean square of 4.50.", "The resistivity times λ is 11.3 × 10⁻¹⁶ Ω m² along c, 12.9 at 20° from a and 16.2 at 13° from the normal to the ac plane, with a harmonic mean of 13.2.", "The mean plasma frequency is 3.89 eV for the majority spin and 2.26 eV for the minority spin, which add in squares. In these sums the two spins have 0.13 and 0.45 states per eV and atom, with root-mean-square velocities of 7.81 and 2.42 × 10⁵ m/s. With one relaxation time, the current's spin polarisation is 49%, in favour of the majority spin."]}, "run_times": {"this_property": ["r²SCAN single point with band energies, 30 runs (11 atoms, 768 k-points, spin-polarised): from 59 s (bands at 257 k-points) to 4.5 min (bands at 344 k-points) on 16 vCPUs, summing to 56 min.", "BoltzTraP2, band interpolation and Boltzmann transport, 3 runs (11 atoms, 16 bands): from 14 s (282 irreducible k-points) to 38 s (1,951 irreducible k-points) on 4 vCPUs (AMD EPYC), summing to 72 s.", "BoltzTraP2, band interpolation and Boltzmann transport (11 atoms, 16 bands, 5,854 irreducible k-points): 87 s on 32 vCPUs (AMD EPYC).", "Together these used 16 vCPU-hours."]}}